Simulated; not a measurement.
{"material": "amorphous Si₀.₅Y₀.₅O₁.₀₇N₀.₄₆ on GaN", "family": "amorphous insulators on GaN and silicon carbide", "design": {"channel": "GaN", "host": "Si", "guest": "Y", "share": 0.5, "nitrogen": 0.3}, "what": "one periodic stack of amorphous Si₀.₅Y₀.₅O₁.₀₇N₀.₄₆ and GaN(0001), with two interfaces", "formula": "Ga120Y23H18N143O55Si23", "method": "Quenched from the melt with the learned potential PET-MAD, and partly relaxed in r²SCAN with the channel's inner planes held. The barriers use this stack's line-up, HSE06 edges for the channel, and dielectric-dependent PBE0 edges for the vibrating glass. The channel is two mirrored halves, whose backs are capped with hydrogen and face each other across a gap.", "check_against_measurements": {"summary": "Barriers for holes were compared with 18 photoemission values from three groups, mostly of simple oxides on GaN. A change of insulator within one group's values was 0.63 eV off, against 1.03 eV for predicting no change, but among the metal oxides alone it was hardly better than predicting no change. Barriers for electrons failed the same check (1.6 eV off, no better than no change), and oxynitrides, the interface's own dipole and the other properties are unchecked.", "properties": {"barrier for holes": {"bar": "missed, with an error in a change of 0.63 eV, where 0.5 was allowed and predicting no change gives 1.03", "least_change_taken_as_resolved": "0.65 eV"}}, "failed": {"barrier for electrons": "an error in a change of 1.63 eV, against a bar of 0.50 and 1.60 for predicting no change"}}, "known_limit": "Against 12 measured cases on GaN and SiC, ten of this method's conduction edges were within about 0.8 eV, as often high as low. MgO's was about 3 eV too low, and that of an oxide of Al and Ti 1.5 eV too high. So a change in the barrier for electrons between insulators was no better than predicting none.", "caveats": ["By our own rule, a cell is partly crystallised if its cations' strongest Bragg peak is over half a perfect crystal's. Glassy ones have 0.15 to 0.4 of it, and some lie between.", "The hybrid's gaps of these glasses can miss those of real films by about 2 eV either way. Silica's is 9.9 eV against a measured 8.9 (Afanas'ev and Stesmans, 2000), and MgO's barriers on GaN are 2.3 eV for holes and 0.1 for electrons, against a measured 1.2 and 2.8 (Supardan and colleagues, 2019)."], "against_photoemission": "This very pair wasn't compared. In the check's SiO₂ on GaN, the barrier for holes is within 0.1 eV of the median of 2 series of measurements (whose values span 1.2 eV). Nitrogen moves the valence edge, and this design may miss by another amount.", "quench_ps": 13.8, "partly_crystallised": false, "strongest_bragg_peak_of_the_cations": 0.24, "barriers_ev": {"electrons": 1.715, "holes": 0.432}, "r2scan_gap_at_one_k_point_ev": 1.127, "largest_force_left_ev_angstrom": 0.022, "structure_from_learned_potential": {"lattice_angstrom": [[9.567, 5.524, 0.0], [-9.567, 5.524, 0.0], [0.0, 0.0, 47.338]], "sites_fractional": [["Ga", 0.0059, 0.4997, 0.594], ["Ga", 0.1759, 0.8349, 0.5944], ["Ga", 0.9985, 0.9972, 0.595], ["Ga", 0.1666, 0.3315, 0.5922], ["Ga", 0.3289, 0.6572, 0.5948], ["Ga", 0.337, 0.1678, 0.5837], ["Ga", 0.5042, 0.5049, 0.5945], ["Ga", 0.66, 0.8349, 0.5944], ["Ga", 0.5054, 0.003, 0.5901], ["Ga", 0.6735, 0.3362, 0.5919], ["Ga", 0.8377, 0.6687, 0.5926], ["Ga", 0.8375, 0.1687, 0.593], ["N", 0.1699, 0.668, 0.5788], ["N", 0.3371, 0.0015, 0.5776], ["N", 0.1658, 0.1631, 0.58], ["N", 0.3365, 0.4952, 0.5794], ["N", 0.4943, 0.8289, 0.5792], ["N", 0.505, 0.3369, 0.5794], ["N", 0.6687, 0.6705, 0.5799], ["N", 0.8335, 0.9985, 0.5802], ["N", 0.6723, 0.1713, 0.5785], ["N", 0.8382, 0.5014, 0.5791], ["N", 0.0062, 0.8361, 0.5803], ["N", 0.0022, 0.3319, 0.5784], ["Ga", 0.1672, 0.6666, 0.5383], ["Ga", 0.333, 0.9972, 0.5364], ["Ga", 0.1637, 0.166, 0.5372], ["Ga", 0.3342, 0.5003, 0.5382], ["Ga", 0.4988, 0.8311, 0.5381], ["Ga", 0.5032, 0.3368, 0.537], ["Ga", 0.6672, 0.6679, 0.5385], ["Ga", 0.8328, 0.9993, 0.5387], ["Ga", 0.6682, 0.1677, 0.5374], ["Ga", 0.8354, 0.5009, 0.538], ["Ga", 0.0012, 0.8338, 0.5387], ["Ga", 0.9997, 0.3337, 0.5378], ["N", 0.0, 0.5, 0.5243], ["N", 0.1667, 0.8333, 0.5243], ["N", 0.0, 0.0, 0.5243], ["N", 0.1667, 0.3333, 0.5243], ["N", 0.3333, 0.6667, 0.5243], ["N", 0.3333, 0.1667, 0.5243], ["N", 0.5, 0.5, 0.5243], ["N", 0.6667, 0.8333, 0.5243], ["N", 0.5, 0.0, 0.5243], ["N", 0.6667, 0.3333, 0.5243], ["N", 0.8333, 0.6667, 0.5243], ["N", 0.8333, 0.1667, 0.5243], ["Ga", 0.0, 0.5, 0.483], ["Ga", 0.1667, 0.8333, 0.483], ["Ga", 0.0, 0.0, 0.483], ["Ga", 0.1667, 0.3333, 0.483], ["Ga", 0.3333, 0.6667, 0.483], ["Ga", 0.3333, 0.1667, 0.483], ["Ga", 0.5, 0.5, 0.483], ["Ga", 0.6667, 0.8333, 0.483], ["Ga", 0.5, 0.0, 0.483], ["Ga", 0.6667, 0.3333, 0.483], ["Ga", 0.8333, 0.6667, 0.483], ["Ga", 0.8333, 0.1667, 0.483], ["N", 0.1667, 0.6667, 0.4695], ["N", 0.3333, 1.0, 0.4695], ["N", 0.1667, 0.1667, 0.4695], ["N", 0.3333, 0.5, 0.4695], ["N", 0.5, 0.8333, 0.4695], ["N", 0.5, 0.3333, 0.4695], ["N", 0.6667, 0.6667, 0.4695], ["N", 0.8333, 1.0, 0.4695], ["N", 0.6667, 0.1667, 0.4695], ["N", 0.8333, 0.5, 0.4695], ["N", 0.0, 0.8333, 0.4695], ["N", 1.0, 0.3333, 0.4695], ["Ga", 0.1667, 0.6667, 0.4281], ["Ga", 0.3333, 1.0, 0.4281], ["Ga", 0.1667, 0.1667, 0.4281], ["Ga", 0.3333, 0.5, 0.4281], ["Ga", 0.5, 0.8333, 0.4281], ["Ga", 0.5, 0.3333, 0.4281], ["Ga", 0.6667, 0.6667, 0.4281], ["Ga", 0.8333, 1.0, 0.4281], ["Ga", 0.6667, 0.1667, 0.4281], ["Ga", 0.8333, 0.5, 0.4281], ["Ga", 0.0, 0.8333, 0.4281], ["Ga", 1.0, 0.3333, 0.4281], ["N", 0.0, 0.5, 0.4146], ["N", 0.1667, 0.8333, 0.4146], ["N", 0.0, 0.0, 0.4146], ["N", 0.1667, 0.3333, 0.4146], ["N", 0.3333, 0.6667, 0.4146], ["N", 0.3333, 0.1667, 0.4146], ["N", 0.5, 0.5, 0.4146], ["N", 0.6667, 0.8333, 0.4146], ["N", 0.5, 0.0, 0.4146], ["N", 0.6667, 0.3333, 0.4146], ["N", 0.8333, 0.6667, 0.4146], ["N", 0.8333, 0.1667, 0.4146], ["Ga", 0.0, 0.5, 0.3733], ["Ga", 0.1667, 0.8333, 0.3733], ["Ga", 0.0, 0.0, 0.3733], ["Ga", 0.1667, 0.3333, 0.3733], ["Ga", 0.3333, 0.6667, 0.3733], ["Ga", 0.3333, 0.1667, 0.3733], ["Ga", 0.5, 0.5, 0.3733], ["Ga", 0.6667, 0.8333, 0.3733], ["Ga", 0.5, 0.0, 0.3733], ["Ga", 0.6667, 0.3333, 0.3733], ["Ga", 0.8333, 0.6667, 0.3733], ["Ga", 0.8333, 0.1667, 0.3733], ["N", 0.1667, 0.6667, 0.3597], ["N", 0.3333, 1.0, 0.3597], ["N", 0.1667, 0.1667, 0.3597], ["N", 0.3333, 0.5, 0.3597], ["N", 0.5, 0.8333, 0.3597], ["N", 0.5, 0.3333, 0.3597], ["N", 0.6667, 0.6667, 0.3597], ["N", 0.8333, 1.0, 0.3597], ["N", 0.6667, 0.1667, 0.3597], ["N", 0.8333, 0.5, 0.3597], ["N", 0.0, 0.8333, 0.3597], ["N", 1.0, 0.3333, 0.3597], ["H", 0.3333, 1.0, 0.3382], ["H", 0.1667, 0.1667, 0.3382], ["H", 0.3333, 0.5, 0.3382], ["H", 0.5, 0.8333, 0.3382], ["H", 0.6667, 0.6667, 0.3382], ["H", 0.6667, 0.1667, 0.3382], ["H", 0.8333, 0.5, 0.3382], ["H", 0.0, 0.8333, 0.3382], ["H", 1.0, 0.3333, 0.3382], ["Ga", 0.9933, 0.501, 0.9999], ["Ga", 0.1643, 0.8528, 0.9988], ["Ga", 0.0132, 0.9982, 0.9989], ["Ga", 0.1731, 0.3354, 0.0008], ["Ga", 0.3336, 0.6726, 0.0028], ["Ga", 0.3087, 0.1488, 0.9976], ["Ga", 0.4997, 0.5034, 0.9965], ["Ga", 0.6631, 0.8398, 0.9956], ["Ga", 0.4978, 0.0023, 0.0013], ["Ga", 0.6587, 0.3304, 0.9993], ["Ga", 0.8224, 0.6633, 0.0074], ["Ga", 0.8393, 0.1699, 0.0022], ["N", 0.1605, 0.6741, 0.011], ["N", 0.3345, 0.0027, 0.015], ["N", 0.1613, 0.1681, 0.0156], ["N", 0.3367, 0.5056, 0.0133], ["N", 0.503, 0.838, 0.0146], ["N", 0.4866, 0.3261, 0.0108], ["N", 0.6609, 0.6733, 0.0135], ["N", 0.8381, 0.998, 0.0109], ["N", 0.669, 0.1693, 0.0131], ["N", 0.8262, 0.4969, 0.0139], ["N", 0.9902, 0.8256, 0.0155], ["N", 0.0066, 0.342, 0.0137], ["Ga", 0.1655, 0.6684, 0.0541], ["Ga", 0.3337, 0.001, 0.0553], ["Ga", 0.1667, 0.1667, 0.0555], ["Ga", 0.3344, 0.5002, 0.0546], ["Ga", 0.5017, 0.8345, 0.0551], ["Ga", 0.4966, 0.3316, 0.0531], ["Ga", 0.6634, 0.6678, 0.055], ["Ga", 0.834, 0.9979, 0.0536], ["Ga", 0.6665, 0.167, 0.0548], ["Ga", 0.8324, 0.4982, 0.0557], ["Ga", 0.0004, 0.8339, 0.0561], ["Ga", 0.002, 0.3346, 0.055], ["N", 0.0, 0.5, 0.0684], ["N", 0.1667, 0.8333, 0.0684], ["N", 0.0, 0.0, 0.0684], ["N", 0.1667, 0.3333, 0.0684], ["N", 0.3333, 0.6667, 0.0684], ["N", 0.3333, 0.1667, 0.0684], ["N", 0.5, 0.5, 0.0684], ["N", 0.6667, 0.8333, 0.0684], ["N", 0.5, 0.0, 0.0684], ["N", 0.6667, 0.3333, 0.0684], ["N", 0.8333, 0.6667, 0.0684], ["N", 0.8333, 0.1667, 0.0684], ["Ga", 0.0, 0.5, 0.1097], ["Ga", 0.1667, 0.8333, 0.1097], ["Ga", 0.0, 0.0, 0.1097], ["Ga", 0.1667, 0.3333, 0.1097], ["Ga", 0.3333, 0.6667, 0.1097], ["Ga", 0.3333, 0.1667, 0.1097], ["Ga", 0.5, 0.5, 0.1097], ["Ga", 0.6667, 0.8333, 0.1097], ["Ga", 0.5, 0.0, 0.1097], ["Ga", 0.6667, 0.3333, 0.1097], ["Ga", 0.8333, 0.6667, 0.1097], ["Ga", 0.8333, 0.1667, 0.1097], ["N", 0.1667, 0.6667, 0.1233], ["N", 0.3333, 1.0, 0.1233], ["N", 0.1667, 0.1667, 0.1233], ["N", 0.3333, 0.5, 0.1233], ["N", 0.5, 0.8333, 0.1233], ["N", 0.5, 0.3333, 0.1233], ["N", 0.6667, 0.6667, 0.1233], ["N", 0.8333, 1.0, 0.1233], ["N", 0.6667, 0.1667, 0.1233], ["N", 0.8333, 0.5, 0.1233], ["N", 0.0, 0.8333, 0.1233], ["N", 1.0, 0.3333, 0.1233], ["Ga", 0.1667, 0.6667, 0.1646], ["Ga", 0.3333, 1.0, 0.1646], ["Ga", 0.1667, 0.1667, 0.1646], ["Ga", 0.3333, 0.5, 0.1646], ["Ga", 0.5, 0.8333, 0.1646], ["Ga", 0.5, 0.3333, 0.1646], ["Ga", 0.6667, 0.6667, 0.1646], ["Ga", 0.8333, 1.0, 0.1646], ["Ga", 0.6667, 0.1667, 0.1646], ["Ga", 0.8333, 0.5, 0.1646], ["Ga", 0.0, 0.8333, 0.1646], ["Ga", 1.0, 0.3333, 0.1646], ["N", 0.0, 0.5, 0.1781], ["N", 0.1667, 0.8333, 0.1781], ["N", 0.0, 0.0, 0.1781], ["N", 0.1667, 0.3333, 0.1781], ["N", 0.3333, 0.6667, 0.1781], ["N", 0.3333, 0.1667, 0.1781], ["N", 0.5, 0.5, 0.1781], ["N", 0.6667, 0.8333, 0.1781], ["N", 0.5, 0.0, 0.1781], ["N", 0.6667, 0.3333, 0.1781], ["N", 0.8333, 0.6667, 0.1781], ["N", 0.8333, 0.1667, 0.1781], ["Ga", 0.0, 0.5, 0.2195], ["Ga", 0.1667, 0.8333, 0.2195], ["Ga", 0.0, 0.0, 0.2195], ["Ga", 0.1667, 0.3333, 0.2195], ["Ga", 0.3333, 0.6667, 0.2195], ["Ga", 0.3333, 0.1667, 0.2195], ["Ga", 0.5, 0.5, 0.2195], ["Ga", 0.6667, 0.8333, 0.2195], ["Ga", 0.5, 0.0, 0.2195], ["Ga", 0.6667, 0.3333, 0.2195], ["Ga", 0.8333, 0.6667, 0.2195], ["Ga", 0.8333, 0.1667, 0.2195], ["N", 0.1667, 0.6667, 0.233], ["N", 0.3333, 1.0, 0.233], ["N", 0.1667, 0.1667, 0.233], ["N", 0.3333, 0.5, 0.233], ["N", 0.5, 0.8333, 0.233], ["N", 0.5, 0.3333, 0.233], ["N", 0.6667, 0.6667, 0.233], ["N", 0.8333, 1.0, 0.233], ["N", 0.6667, 0.1667, 0.233], ["N", 0.8333, 0.5, 0.233], ["N", 0.0, 0.8333, 0.233], ["N", 1.0, 0.3333, 0.233], ["H", 0.3333, 1.0, 0.2545], ["H", 0.1667, 0.1667, 0.2545], ["H", 0.3333, 0.5, 0.2545], ["H", 0.5, 0.8333, 0.2545], ["H", 0.6667, 0.6667, 0.2545], ["H", 0.6667, 0.1667, 0.2545], ["H", 0.8333, 0.5, 0.2545], ["H", 0.0, 0.8333, 0.2545], ["H", 1.0, 0.3333, 0.2545], ["Si", 0.3713, 0.2766, 0.904], ["Si", 0.0907, 0.4632, 0.832], ["O", 0.2378, 0.287, 0.7459], ["O", 0.5182, 0.0221, 0.6283], ["O", 0.6846, 0.9247, 0.8864], ["N", 0.8625, 0.9281, 0.6958], ["N", 0.2939, 0.3772, 0.9069], ["Y", 0.2974, 0.8762, 0.7201], ["O", 0.4655, 0.9775, 0.9631], ["O", 0.6395, 0.8399, 0.6333], ["Si", 0.2109, 0.3172, 0.8221], ["Y", 0.3921, 0.132, 0.8528], ["N", 0.663, 0.6811, 0.8086], ["O", 0.7396, 0.3585, 0.883], ["O", 0.6541, 0.2911, 0.7032], ["N", 0.1211, 0.9471, 0.7911], ["O", 0.4094, 0.0648, 0.8067], ["O", 0.2325, 0.3176, 0.9648], ["N", 0.319, 0.6207, 0.6345], ["Y", 0.4328, 0.6354, 0.8219], ["N", 0.0642, 0.4978, 0.7349], ["Si", 0.4637, 0.7048, 0.7454], ["O", 0.4709, 0.9788, 0.8654], ["O", 0.5975, 0.8681, 0.836], ["O", 0.923, 0.4834, 0.6862], ["N", 0.6269, 0.2844, 0.8351], ["Y", 0.7475, 0.7915, 0.8513], ["O", 0.8231, 0.5226, 0.7307], ["O", 0.4898, 0.3423, 0.8782], ["Y", 0.7431, 0.9904, 0.7259], ["Si", 0.923, 0.3313, 0.9433], ["O", 0.8326, 0.172, 0.6316], ["N", 0.2122, 0.86, 0.6337], ["O", 0.4629, 0.6055, 0.8713], ["O", 0.1925, 0.9178, 0.8427], ["O", 0.9641, 0.4815, 0.9596], ["Si", 0.6182, 0.9779, 0.8613], ["O", 0.2226, 0.5786, 0.8915], ["N", 0.6333, 0.86, 0.955], ["O", 0.8537, 0.8518, 0.9181], ["Y", 0.8182, 0.0414, 0.9248], ["O", 0.9536, 0.9352, 0.8376], ["O", 0.3738, 0.5597, 0.7284], ["N", 0.4203, 0.1113, 0.7374], ["O", 0.4843, 0.8432, 0.7284], ["Y", 0.0871, 0.9479, 0.9235], ["N", 0.8281, 0.653, 0.633], ["O", 0.1283, 0.1311, 0.6907], ["Si", 0.7761, 0.4595, 0.6992], ["O", 0.7768, 0.123, 0.6888], ["N", 0.4236, 0.0255, 0.6826], ["O", 0.4092, 0.2585, 0.687], ["Y", 0.0315, 0.6784, 0.6538], ["O", 0.6742, 0.5111, 0.9139], ["O", 0.4524, 0.2819, 0.9326], ["Y", 0.2041, 0.4456, 0.7649], ["N", 0.1497, 0.9864, 0.9715], ["Y", 0.2416, 0.0439, 0.6584], ["Si", 0.4657, 0.1671, 0.704], ["Si", 0.731, 0.7759, 0.779], ["O", 0.0928, 0.8828, 0.688], ["O", 0.9966, 0.0015, 0.6352], ["Si", 0.1685, 0.3019, 0.9335], ["O", 0.0549, 0.9624, 0.7377], ["O", 0.6643, 0.1449, 0.7905], ["O", 0.8399, 0.2489, 0.9161], ["Si", 0.0873, 0.5168, 0.6996], ["Y", 0.6683, 0.1706, 0.6568], ["N", 0.136, 0.4178, 0.6803], ["Y", 0.3965, 0.8315, 0.6516], ["Y", 0.857, 0.1453, 0.7952], ["N", 0.5693, 0.3252, 0.7824], ["O", 0.0553, 0.1402, 0.926], ["Y", 0.7045, 0.2813, 0.752], ["O", 0.3449, 0.697, 0.9641], ["N", 0.925, 0.4171, 0.8396], ["Si", 0.6642, 0.4501, 0.8815], ["Si", 0.4723, 0.848, 0.9489], ["O", 0.884, 0.4839, 0.7782], ["Y", 0.2417, 0.8264, 0.8005], ["Si", 0.9771, 0.5703, 0.7509], ["Si", 0.6817, 0.5034, 0.643], ["O", 0.188, 0.6846, 0.6896], ["N", 0.222, 0.1704, 0.8265], ["Si", 0.2999, 0.4934, 0.8805], ["O", 0.7242, 0.5764, 0.859], ["N", 0.5687, 0.542, 0.9594], ["Si", 0.5681, 0.2014, 0.8039], ["O", 0.6752, 0.3565, 0.6332], ["N", 0.2091, 0.4154, 0.8503], ["Y", 0.6296, 0.6987, 0.9239], ["O", 0.5392, 0.4977, 0.6332], ["O", 0.6783, 0.3584, 0.9609], ["N", 0.0766, 0.3318, 0.8051], ["N", 0.2102, 0.6456, 0.8278], ["Y", 0.2923, 0.3576, 0.7033], ["O", 0.4086, 0.8084, 0.9174], ["O", 0.3786, 0.6859, 0.7754], ["Y", 0.1769, 0.6334, 0.9327], ["Si", 0.1657, 0.4767, 0.6439], ["Y", 0.2632, 0.7844, 0.8739], ["Si", 0.0259, 0.8521, 0.7636], ["Y", 0.7324, 0.5062, 0.8096], ["O", 0.7036, 0.5216, 0.6786], ["Si", 0.0253, 0.9707, 0.7039], ["O", 0.8581, 0.7459, 0.769], ["O", 0.7994, 0.9445, 0.7775], ["O", 0.7467, 0.138, 0.8535], ["Y", 0.798, 0.8251, 0.6537], ["Y", 0.3305, 0.1915, 0.7731], ["O", 0.1534, 0.3262, 0.6316], ["Si", 0.1089, 0.9921, 0.8251], ["O", 0.8348, 0.181, 0.7506], ["O", 0.2734, 0.1146, 0.8948], ["N", 0.0956, 0.7464, 0.7555], ["O", 0.3453, 0.4234, 0.8014], ["Si", 0.7724, 0.3017, 0.8531], ["O", 0.6227, 0.7339, 0.7511], ["O", 0.092, 0.3957, 0.9343], ["N", 0.0315, 0.4994, 0.6328], ["Si", 0.5955, 0.4207, 0.9441], ["O", 0.8765, 0.197, 0.9643], ["O", 0.1352, 0.7811, 0.9097], ["Y", 0.9697, 0.1707, 0.6643]]}, "structure_after_r2scan": {"lattice_angstrom": [[9.567, 5.524, 0.0], [-9.567, 5.524, 0.0], [0.0, 0.0, 47.338]], "sites_fractional": [["Ga", 0.0072, 0.5, 0.5943], ["Ga", 0.1755, 0.8346, 0.5949], ["Ga", 0.9993, 0.9973, 0.5952], ["Ga", 0.1676, 0.3325, 0.5923], ["Ga", 0.3308, 0.6583, 0.5952], ["Ga", 0.3378, 0.1676, 0.5837], ["Ga", 0.5049, 0.5044, 0.5945], ["Ga", 0.6625, 0.8344, 0.5943], ["Ga", 0.506, 0.0015, 0.5905], ["Ga", 0.6742, 0.3361, 0.5916], ["Ga", 0.8379, 0.6681, 0.5925], ["Ga", 0.8387, 0.1686, 0.593], ["N", 0.1714, 0.6686, 0.5789], ["N", 0.338, 0.0012, 0.5779], ["N", 0.1667, 0.1638, 0.58], ["N", 0.3375, 0.4957, 0.5795], ["N", 0.4965, 0.8289, 0.5793], ["N", 0.5057, 0.3367, 0.5792], ["N", 0.6691, 0.6694, 0.5796], ["N", 0.835, 0.9989, 0.5801], ["N", 0.6725, 0.1706, 0.5786], ["N", 0.8391, 0.5011, 0.579], ["N", 0.0062, 0.8362, 0.5802], ["N", 0.0033, 0.3325, 0.5784], ["Ga", 0.1675, 0.6667, 0.5386], ["Ga", 0.3331, 0.9969, 0.5367], ["Ga", 0.1635, 0.1661, 0.5374], ["Ga", 0.3343, 0.5005, 0.5384], ["Ga", 0.499, 0.831, 0.5383], ["Ga", 0.5034, 0.337, 0.5371], ["Ga", 0.6672, 0.6678, 0.5385], ["Ga", 0.833, 0.9994, 0.5387], ["Ga", 0.6682, 0.1676, 0.5376], ["Ga", 0.8357, 0.501, 0.5381], ["Ga", 0.0011, 0.8338, 0.5388], ["Ga", 0.9998, 0.3339, 0.5379], ["N", 0.0, 0.5, 0.5243], ["N", 0.1667, 0.8333, 0.5243], ["N", 0.0, 0.0, 0.5243], ["N", 0.1667, 0.3333, 0.5243], ["N", 0.3333, 0.6667, 0.5243], ["N", 0.3333, 0.1667, 0.5243], ["N", 0.5, 0.5, 0.5243], ["N", 0.6667, 0.8333, 0.5243], ["N", 0.5, 0.0, 0.5243], ["N", 0.6667, 0.3333, 0.5243], ["N", 0.8333, 0.6667, 0.5243], ["N", 0.8333, 0.1667, 0.5243], ["Ga", 0.0, 0.5, 0.483], ["Ga", 0.1667, 0.8333, 0.483], ["Ga", 0.0, 0.0, 0.483], ["Ga", 0.1667, 0.3333, 0.483], ["Ga", 0.3333, 0.6667, 0.483], ["Ga", 0.3333, 0.1667, 0.483], ["Ga", 0.5, 0.5, 0.483], ["Ga", 0.6667, 0.8333, 0.483], ["Ga", 0.5, 0.0, 0.483], ["Ga", 0.6667, 0.3333, 0.483], ["Ga", 0.8333, 0.6667, 0.483], ["Ga", 0.8333, 0.1667, 0.483], ["N", 0.1667, 0.6667, 0.4695], ["N", 0.3333, 1.0, 0.4695], ["N", 0.1667, 0.1667, 0.4695], ["N", 0.3333, 0.5, 0.4695], ["N", 0.5, 0.8333, 0.4695], ["N", 0.5, 0.3333, 0.4695], ["N", 0.6667, 0.6667, 0.4695], ["N", 0.8333, 1.0, 0.4695], ["N", 0.6667, 0.1667, 0.4695], ["N", 0.8333, 0.5, 0.4695], ["N", 0.0, 0.8333, 0.4695], ["N", 1.0, 0.3333, 0.4695], ["Ga", 0.1667, 0.6667, 0.4281], ["Ga", 0.3333, 1.0, 0.4281], ["Ga", 0.1667, 0.1667, 0.4281], ["Ga", 0.3333, 0.5, 0.4281], ["Ga", 0.5, 0.8333, 0.4281], ["Ga", 0.5, 0.3333, 0.4281], ["Ga", 0.6667, 0.6667, 0.4281], ["Ga", 0.8333, 1.0, 0.4281], ["Ga", 0.6667, 0.1667, 0.4281], ["Ga", 0.8333, 0.5, 0.4281], ["Ga", 0.0, 0.8333, 0.4281], ["Ga", 1.0, 0.3333, 0.4281], ["N", 0.0, 0.5, 0.4146], ["N", 0.1667, 0.8333, 0.4146], ["N", 0.0, 0.0, 0.4146], ["N", 0.1667, 0.3333, 0.4146], ["N", 0.3333, 0.6667, 0.4146], ["N", 0.3333, 0.1667, 0.4146], ["N", 0.5, 0.5, 0.4146], ["N", 0.6667, 0.8333, 0.4146], ["N", 0.5, 0.0, 0.4146], ["N", 0.6667, 0.3333, 0.4146], ["N", 0.8333, 0.6667, 0.4146], ["N", 0.8333, 0.1667, 0.4146], ["Ga", 0.0, 0.5, 0.3733], ["Ga", 0.1667, 0.8333, 0.3733], ["Ga", 0.0, 0.0, 0.3733], ["Ga", 0.1667, 0.3333, 0.3733], ["Ga", 0.3333, 0.6667, 0.3733], ["Ga", 0.3333, 0.1667, 0.3733], ["Ga", 0.5, 0.5, 0.3733], ["Ga", 0.6667, 0.8333, 0.3733], ["Ga", 0.5, 0.0, 0.3733], ["Ga", 0.6667, 0.3333, 0.3733], ["Ga", 0.8333, 0.6667, 0.3733], ["Ga", 0.8333, 0.1667, 0.3733], ["N", 0.1667, 0.6667, 0.3597], ["N", 0.3333, 1.0, 0.3597], ["N", 0.1667, 0.1667, 0.3597], ["N", 0.3333, 0.5, 0.3597], ["N", 0.5, 0.8333, 0.3597], ["N", 0.5, 0.3333, 0.3597], ["N", 0.6667, 0.6667, 0.3597], ["N", 0.8333, 1.0, 0.3597], ["N", 0.6667, 0.1667, 0.3597], ["N", 0.8333, 0.5, 0.3597], ["N", 0.0, 0.8333, 0.3597], ["N", 1.0, 0.3333, 0.3597], ["H", 0.3333, 1.0, 0.3382], ["H", 0.1667, 0.1667, 0.3382], ["H", 0.3333, 0.5, 0.3382], ["H", 0.5, 0.8333, 0.3382], ["H", 0.6667, 0.6667, 0.3382], ["H", 0.6667, 0.1667, 0.3382], ["H", 0.8333, 0.5, 0.3382], ["H", 0.0, 0.8333, 0.3382], ["H", 1.0, 0.3333, 0.3382], ["Ga", 0.9921, 0.4979, 0.0001], ["Ga", 0.1625, 0.8506, 0.9985], ["Ga", 0.0122, 0.9963, 0.9986], ["Ga", 0.1698, 0.3331, 0.0005], ["Ga", 0.3313, 0.67, 0.003], ["Ga", 0.3079, 0.1463, 0.9973], ["Ga", 0.4987, 0.502, 0.9963], ["Ga", 0.6608, 0.8369, 0.9956], ["Ga", 0.4962, 0.9998, 0.0009], ["Ga", 0.658, 0.3291, 0.9993], ["Ga", 0.8213, 0.6617, 0.0069], ["Ga", 0.8388, 0.1676, 0.0022], ["N", 0.1585, 0.6718, 0.0113], ["N", 0.3333, 0.0007, 0.0149], ["N", 0.1612, 0.1668, 0.0152], ["N", 0.3346, 0.5029, 0.0132], ["N", 0.501, 0.8359, 0.0146], ["N", 0.4863, 0.3247, 0.0108], ["N", 0.6597, 0.6712, 0.0135], ["N", 0.8367, 0.9957, 0.0111], ["N", 0.6681, 0.1672, 0.0128], ["N", 0.8256, 0.4957, 0.014], ["N", 0.9893, 0.8241, 0.0155], ["N", 0.0049, 0.3397, 0.0141], ["Ga", 0.165, 0.6683, 0.054], ["Ga", 0.3337, 0.0009, 0.0552], ["Ga", 0.1666, 0.1667, 0.0553], ["Ga", 0.3342, 0.4998, 0.0544], ["Ga", 0.5015, 0.8344, 0.055], ["Ga", 0.4963, 0.3313, 0.053], ["Ga", 0.6633, 0.6678, 0.0549], ["Ga", 0.8339, 0.9975, 0.0534], ["Ga", 0.6663, 0.1666, 0.0545], ["Ga", 0.8324, 0.4983, 0.0555], ["Ga", 0.0, 0.8336, 0.056], ["Ga", 0.0019, 0.3345, 0.0551], ["N", 0.0, 0.5, 0.0684], ["N", 0.1667, 0.8333, 0.0684], ["N", 0.0, 0.0, 0.0684], ["N", 0.1667, 0.3333, 0.0684], ["N", 0.3333, 0.6667, 0.0684], ["N", 0.3333, 0.1667, 0.0684], ["N", 0.5, 0.5, 0.0684], ["N", 0.6667, 0.8333, 0.0684], ["N", 0.5, 0.0, 0.0684], ["N", 0.6667, 0.3333, 0.0684], ["N", 0.8333, 0.6667, 0.0684], ["N", 0.8333, 0.1667, 0.0684], ["Ga", 0.0, 0.5, 0.1097], ["Ga", 0.1667, 0.8333, 0.1097], ["Ga", 0.0, 0.0, 0.1097], ["Ga", 0.1667, 0.3333, 0.1097], ["Ga", 0.3333, 0.6667, 0.1097], ["Ga", 0.3333, 0.1667, 0.1097], ["Ga", 0.5, 0.5, 0.1097], ["Ga", 0.6667, 0.8333, 0.1097], ["Ga", 0.5, 0.0, 0.1097], ["Ga", 0.6667, 0.3333, 0.1097], ["Ga", 0.8333, 0.6667, 0.1097], ["Ga", 0.8333, 0.1667, 0.1097], ["N", 0.1667, 0.6667, 0.1233], ["N", 0.3333, 1.0, 0.1233], ["N", 0.1667, 0.1667, 0.1233], ["N", 0.3333, 0.5, 0.1233], ["N", 0.5, 0.8333, 0.1233], ["N", 0.5, 0.3333, 0.1233], ["N", 0.6667, 0.6667, 0.1233], ["N", 0.8333, 1.0, 0.1233], ["N", 0.6667, 0.1667, 0.1233], ["N", 0.8333, 0.5, 0.1233], ["N", 0.0, 0.8333, 0.1233], ["N", 1.0, 0.3333, 0.1233], ["Ga", 0.1667, 0.6667, 0.1646], ["Ga", 0.3333, 1.0, 0.1646], ["Ga", 0.1667, 0.1667, 0.1646], ["Ga", 0.3333, 0.5, 0.1646], ["Ga", 0.5, 0.8333, 0.1646], ["Ga", 0.5, 0.3333, 0.1646], ["Ga", 0.6667, 0.6667, 0.1646], ["Ga", 0.8333, 1.0, 0.1646], ["Ga", 0.6667, 0.1667, 0.1646], ["Ga", 0.8333, 0.5, 0.1646], ["Ga", 0.0, 0.8333, 0.1646], ["Ga", 1.0, 0.3333, 0.1646], ["N", 0.0, 0.5, 0.1781], ["N", 0.1667, 0.8333, 0.1781], ["N", 0.0, 0.0, 0.1781], ["N", 0.1667, 0.3333, 0.1781], ["N", 0.3333, 0.6667, 0.1781], ["N", 0.3333, 0.1667, 0.1781], ["N", 0.5, 0.5, 0.1781], ["N", 0.6667, 0.8333, 0.1781], ["N", 0.5, 0.0, 0.1781], ["N", 0.6667, 0.3333, 0.1781], ["N", 0.8333, 0.6667, 0.1781], ["N", 0.8333, 0.1667, 0.1781], ["Ga", 0.0, 0.5, 0.2195], ["Ga", 0.1667, 0.8333, 0.2195], ["Ga", 0.0, 0.0, 0.2195], ["Ga", 0.1667, 0.3333, 0.2195], ["Ga", 0.3333, 0.6667, 0.2195], ["Ga", 0.3333, 0.1667, 0.2195], ["Ga", 0.5, 0.5, 0.2195], ["Ga", 0.6667, 0.8333, 0.2195], ["Ga", 0.5, 0.0, 0.2195], ["Ga", 0.6667, 0.3333, 0.2195], ["Ga", 0.8333, 0.6667, 0.2195], ["Ga", 0.8333, 0.1667, 0.2195], ["N", 0.1667, 0.6667, 0.233], ["N", 0.3333, 1.0, 0.233], ["N", 0.1667, 0.1667, 0.233], ["N", 0.3333, 0.5, 0.233], ["N", 0.5, 0.8333, 0.233], ["N", 0.5, 0.3333, 0.233], ["N", 0.6667, 0.6667, 0.233], ["N", 0.8333, 1.0, 0.233], ["N", 0.6667, 0.1667, 0.233], ["N", 0.8333, 0.5, 0.233], ["N", 0.0, 0.8333, 0.233], ["N", 1.0, 0.3333, 0.233], ["H", 0.3333, 1.0, 0.2545], ["H", 0.1667, 0.1667, 0.2545], ["H", 0.3333, 0.5, 0.2545], ["H", 0.5, 0.8333, 0.2545], ["H", 0.6667, 0.6667, 0.2545], ["H", 0.6667, 0.1667, 0.2545], ["H", 0.8333, 0.5, 0.2545], ["H", 0.0, 0.8333, 0.2545], ["H", 1.0, 0.3333, 0.2545], ["Si", 0.3697, 0.2691, 0.9047], ["Si", 0.0943, 0.4573, 0.8319], ["O", 0.2407, 0.2889, 0.7457], ["O", 0.518, 0.0158, 0.6285], ["O", 0.6797, 0.9155, 0.8872], ["N", 0.8654, 0.9285, 0.6969], ["N", 0.2891, 0.3674, 0.9067], ["Y", 0.2912, 0.8787, 0.7208], ["O", 0.4626, 0.9727, 0.9629], ["O", 0.6502, 0.8393, 0.633], ["Si", 0.2163, 0.3127, 0.8221], ["Y", 0.3921, 0.1255, 0.8535], ["N", 0.6592, 0.6738, 0.8094], ["O", 0.7462, 0.3595, 0.8826], ["O", 0.6546, 0.2877, 0.7025], ["N", 0.117, 0.9357, 0.7928], ["O", 0.4081, 0.0599, 0.8069], ["O", 0.2182, 0.3194, 0.9638], ["N", 0.3216, 0.6238, 0.6347], ["Y", 0.4318, 0.6289, 0.8226], ["N", 0.0657, 0.4955, 0.7353], ["Si", 0.4675, 0.7134, 0.7467], ["O", 0.4661, 0.972, 0.8668], ["O", 0.5839, 0.854, 0.8376], ["O", 0.9244, 0.4782, 0.6863], ["N", 0.6257, 0.2774, 0.8354], ["Y", 0.7457, 0.7854, 0.8522], ["O", 0.8231, 0.5187, 0.7305], ["O", 0.4898, 0.334, 0.8791], ["Y", 0.7398, 0.9917, 0.7247], ["Si", 0.915, 0.3214, 0.9432], ["O", 0.8347, 0.1728, 0.6314], ["N", 0.2081, 0.8599, 0.6341], ["O", 0.4712, 0.6004, 0.8745], ["O", 0.1962, 0.9126, 0.8436], ["O", 0.9662, 0.473, 0.96], ["Si", 0.6112, 0.9678, 0.8624], ["O", 0.2257, 0.574, 0.891], ["N", 0.6297, 0.854, 0.9553], ["O", 0.8473, 0.8422, 0.9181], ["Y", 0.8115, 0.0317, 0.9252], ["O", 0.9574, 0.9219, 0.8415], ["O", 0.3893, 0.5658, 0.7299], ["N", 0.4208, 0.1142, 0.7372], ["O", 0.4788, 0.844, 0.7282], ["Y", 0.0816, 0.9389, 0.9228], ["N", 0.8289, 0.6514, 0.6327], ["O", 0.1303, 0.1325, 0.6915], ["Si", 0.7777, 0.4552, 0.6991], ["O", 0.7765, 0.1207, 0.6877], ["N", 0.4203, 0.0256, 0.6825], ["O", 0.4119, 0.2611, 0.6867], ["Y", 0.0288, 0.6762, 0.6545], ["O", 0.6722, 0.5052, 0.9141], ["O", 0.4501, 0.2779, 0.9337], ["Y", 0.21, 0.4471, 0.7651], ["N", 0.1472, 0.9828, 0.971], ["Y", 0.2399, 0.0463, 0.6594], ["Si", 0.466, 0.1678, 0.7038], ["Si", 0.7363, 0.7841, 0.7821], ["O", 0.0956, 0.8849, 0.6894], ["O", 0.9999, 0.0029, 0.6353], ["Si", 0.1578, 0.2941, 0.9321], ["O", 0.0605, 0.9655, 0.7391], ["O", 0.6608, 0.1399, 0.79], ["O", 0.8133, 0.2315, 0.9185], ["Si", 0.0889, 0.5165, 0.7001], ["Y", 0.6683, 0.1688, 0.6563], ["N", 0.1403, 0.4203, 0.6805], ["Y", 0.3883, 0.8312, 0.653], ["Y", 0.8608, 0.1559, 0.7966], ["N", 0.5675, 0.3207, 0.7827], ["O", 0.0494, 0.1303, 0.9253], ["Y", 0.7003, 0.2772, 0.7521], ["O", 0.3391, 0.693, 0.9644], ["N", 0.9244, 0.3944, 0.8387], ["Si", 0.6641, 0.4448, 0.8818], ["Si", 0.4688, 0.8419, 0.9491], ["O", 0.8811, 0.4787, 0.7782], ["Y", 0.2439, 0.8212, 0.8006], ["Si", 0.9762, 0.5663, 0.7511], ["Si", 0.6829, 0.5019, 0.6428], ["O", 0.1865, 0.6842, 0.6898], ["N", 0.22, 0.1628, 0.8272], ["Si", 0.3049, 0.4895, 0.881], ["O", 0.7218, 0.5699, 0.8591], ["N", 0.5672, 0.54, 0.9593], ["Si", 0.566, 0.1959, 0.8042], ["O", 0.6755, 0.3547, 0.6326], ["N", 0.2227, 0.419, 0.8496], ["Y", 0.6206, 0.6924, 0.9227], ["O", 0.5392, 0.4935, 0.633], ["O", 0.6794, 0.3581, 0.9611], ["N", 0.0861, 0.3324, 0.8049], ["N", 0.2055, 0.6398, 0.8281], ["Y", 0.298, 0.3612, 0.7038], ["O", 0.4081, 0.7997, 0.9175], ["O", 0.3778, 0.6878, 0.7763], ["Y", 0.1737, 0.6243, 0.9319], ["Si", 0.1685, 0.4792, 0.6443], ["Y", 0.2573, 0.7772, 0.8733], ["Si", 0.024, 0.8486, 0.7645], ["Y", 0.7266, 0.5012, 0.8092], ["O", 0.7081, 0.5197, 0.6782], ["Si", 0.0283, 0.9731, 0.7055], ["O", 0.8547, 0.7483, 0.7689], ["O", 0.8153, 0.95, 0.7874], ["O", 0.7387, 0.1265, 0.8542], ["Y", 0.8037, 0.8254, 0.6546], ["Y", 0.3303, 0.1916, 0.7738], ["O", 0.1552, 0.3286, 0.6316], ["Si", 0.1083, 0.9836, 0.8266], ["O", 0.8305, 0.1738, 0.7507], ["O", 0.2726, 0.1072, 0.8956], ["N", 0.0914, 0.7425, 0.7554], ["O", 0.3512, 0.4146, 0.8009], ["Si", 0.7702, 0.2925, 0.8532], ["O", 0.6327, 0.7655, 0.754], ["O", 0.0756, 0.3826, 0.9293], ["N", 0.0333, 0.5015, 0.6331], ["Si", 0.5941, 0.4182, 0.9444], ["O", 0.8862, 0.193, 0.9647], ["O", 0.1305, 0.7706, 0.9097], ["Y", 0.972, 0.1721, 0.6645]]}, "definitions": "The barrier for holes is the channel's valence edge less the insulator's, and that for electrons is the insulator's conduction edge less the channel's. By our own rule, the glass's valence edge passes over one filled level for every 20 anions, which in oxides usually puts it 0.2 to 0.7 eV under the highest, and with nitrogen can put it further. Its conduction edge passes over up to as many empty levels that are spread over fewer than ten atoms.", "run_times": ["r²SCAN and HSE06 on the channel's crystal (4 atoms): 11 s on 16 vCPUs (Intel Xeon).", "melt, quench and vibrations of the glass with PET-MAD, 6 runs (111 atoms): 2,288 to 2,747 s each on 4 vCPUs (AMD EPYC).", "r²SCAN relaxation of the glass in the DFT code, 6 runs (111 atoms): 110 to 552 s each on 16 vCPUs (AMD EPYC, Intel Xeon).", "levels of the glass in the DFT code, once with HSE06 and twice with dielectric-dependent PBE0, 6 runs (111 atoms): 171 to 619 s each on 16 vCPUs (AMD EPYC, Intel Xeon).", "melt and quench of the insulator on the channel with PET-MAD, 10 runs (292 atoms): 843 to 2,122 s each on 16 vCPUs (AMD EPYC, Intel Xeon).", "r²SCAN relaxation of the stack in the DFT code, 10 runs (382 atoms): 373 to 959 s each on 16 vCPUs (AMD EPYC, Intel Xeon)."]}